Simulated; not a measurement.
{"formula": "KAs4O6I", "space_group": "P6/mmm", "property": "phonon spectrum", "method": {"name": "harmonic phonons by finite displacements in r²SCAN+rVV10", "program": "The DFT code for the forces and phonopy 4.13 for the interpolation, with our own scripts for the force constants and sums", "known_error": "In our tests of r²SCAN on insulators without moments, the highest optical frequency at Γ, without any longitudinal shift, was typically 1.3% from the measured one (91 crystals) and the entropy at 298 K 1.2% (62), with nine in ten within about 6 and 4%, but one soft polar mode was 30% too low."}, "notes": ["The force constants are from frozen waves at 4 distinct wavevectors, on a superlattice that is at least 10 Å across.", "The LO–TO splitting is from Born charges and ε∞ found by perturbation theory with r²SCAN.", "The sums over the modes are given whether or not the crystal survives to each temperature, and leave out anharmonicity and thermal expansion.", "An instability between the calculated wavevectors could be missed, as could a weak one to a uniform strain.", "The Debye temperature is that of a Debye spectrum with the same mean frequency, and can lie far from the usual one, which rests on the sound waves.", "The dispersion's lines are in the reciprocal axes of the conventional cell, and run from Γ up to the wave that doubles the primitive cell. A point with * is interpolated, which is least sure for the lowest branches, and can make a real mode imaginary. At ζ = 0 the longitudinal modes have their shift for that direction.", "The values leave out spin–orbit coupling.", "The remaining notes are on the crystal's structure and ground state.", "The gap in r²SCAN+rVV10 is typically 20 to 30% too narrow, by our tests."], "caution": "Some of these results are doubtful; see the notes after them.", "structure": {"cell": {"a": 5.276, "c": 9.009}, "sites": [["K", "1a", 0, 0, 0], ["As", "4h", "1/3", "2/3", 0.2837], ["O", "6i", 0.5, 0, 0.1755], ["I", "1b", 0, 0, 0.5]], "relaxed_in": "r²SCAN+rVV10", "starting_structure": "a measured one from the Crystallography Open Database"}, "values": {"has_imaginary_modes": null, "highest_frequency_cm-1": 792, "optical_frequencies_at_gamma_cm-1": [45, 45, 64, 76, 76, 82, 87, 87, 89, 93, 120, 179, 179, 185, 185, 221, 231, 300, 300, 301, 301, 527, 527, 543, 543, 559, 559, 560, 560, 634, 680, 785, 792], "frequencies_at_zone_boundary_cm-1": {"A": [15, 15, 39, 39, 46, 53, 82, 82, 83, 83, 88, 91, 93, 137, 178, 178, 186, 186, 226, 226, 299, 299, 302, 302, 527, 527, 542, 542, 558, 558, 561, 561, 678, 678, 787, 790], "M": [52, 53, 57, 64, 70, 71, 73, 78, 85, 106, 114, 123, 179, 186, 195, 197, 205, 212, 216, 218, 244, 247, 306, 322, 533, 547, 563, 565, 565, 590, 598, 616, 705, 719, 752, 778], "L": [53, 53, 57, 63, 67, 68, 78, 81, 86, 103, 118, 119, 180, 186, 195, 197, 206, 210, 215, 218, 243, 247, 313, 314, 532, 548, 563, 565, 570, 586, 601, 613, 705, 719, 760, 770]}, "dispersion_cm-1": {"(ζ, 0, 0)": {"ζ = 0": [0, 0, 0, 45, 45, 64, 76, 82, 86, 87, 89, 89, 93, 120, 179, 179, 185, 185, 221, 231, 300, 300, 301, 328, 527, 527, 543, 543, 559, 559, 560, 634, 680, 699, 785, 792], "ζ = 1/4*": [34, 38, 54, 59, 61, 74, 76, 81, 98, 105, 125, 134, 145, 147, 148, 159, 181, 188, 227, 233, 283, 284, 305, 323, 529, 542, 545, 561, 562, 563, 620, 633, 647, 714, 776, 785], "ζ = 1/2": [52, 53, 57, 64, 70, 71, 73, 78, 85, 106, 114, 123, 179, 186, 195, 197, 205, 212, 216, 218, 244, 247, 306, 322, 533, 547, 563, 565, 565, 590, 598, 616, 705, 719, 752, 778]}, "(ζ, ζ, 0)": {"ζ = 0": [0, 0, 0, 45, 45, 64, 76, 82, 86, 87, 89, 89, 93, 120, 179, 179, 185, 185, 221, 231, 300, 300, 301, 328, 527, 527, 543, 543, 559, 559, 560, 634, 680, 699, 785, 792], "ζ = 1/3*": [51, 66, 66, 73, 73, 78, 78, 93, 106, 106, 146, 147, 164, 164, 165, 165, 192, 205, 253, 253, 258, 258, 283, 295, 537, 557, 561, 570, 581, 581, 601, 601, 730, 730, 749, 749], "ζ = 1/2": [52, 53, 57, 64, 70, 71, 73, 78, 85, 106, 114, 123, 179, 186, 195, 197, 205, 212, 216, 218, 244, 247, 306, 322, 533, 547, 563, 565, 565, 590, 598, 616, 705, 719, 752, 778]}, "(0, 0, ζ)": {"ζ = 0": [0, 0, 0, 45, 45, 76, 76, 81, 82, 87, 87, 89, 93, 136, 179, 179, 185, 185, 221, 231, 300, 300, 301, 301, 527, 527, 543, 543, 559, 559, 560, 560, 677, 680, 785, 792], "ζ = 1/4*": [10, 10, 26, 42, 42, 69, 78, 78, 86, 86, 89, 89, 93, 136, 179, 179, 186, 186, 222, 229, 299, 299, 301, 301, 527, 527, 543, 543, 559, 559, 561, 561, 677, 679, 786, 791], "ζ = 1/2": [15, 15, 39, 39, 46, 53, 82, 82, 83, 83, 88, 91, 93, 137, 178, 178, 186, 186, 226, 226, 299, 299, 302, 302, 527, 527, 542, 542, 558, 558, 561, 561, 678, 678, 787, 790]}}, "density_of_states": {"bin_width_cm-1": 40, "percent_of_modes": [1, 18, 12, 7, 10, 7, 4, 7, 0, 0, 0, 0, 0, 8, 10, 4, 1, 3, 2, 4]}, "mean_frequency_cm-1": 309, "mean_frequency_by_element_cm-1": {"K": 88, "As": 225, "O": 443, "I": 65}, "debye_temperature_of_the_mean_frequency_K": 593, "widest_gap_cm-1": 199, "branch_groups": [{"branches": 24, "range_cm-1": [0, 328], "kinetic_energy_percent": {"As": 42, "O": 33, "I": 12, "K": 12}}, {"branches": 12, "range_cm-1": [527, 792], "kinetic_energy_percent": {"O": 83, "As": 17}}], "zero_point_energy_meV_per_atom": 57.5, "vibrational_free_energy_meV_per_atom": {"50 K": 57, "100 K": 53, "200 K": 38, "298 K": 14, "600 K": -96, "1000 K": -298}, "vibrational_entropy_J_per_K_mol_atoms": {"50 K": 3.7, "100 K": 9.9, "200 K": 19.6, "298 K": 26.9, "600 K": 42.2, "1000 K": 54.4}, "isochoric_heat_capacity_J_per_K_mol_atoms": {"50 K": 6.3, "100 K": 11.4, "200 K": 16.8, "298 K": 19.9, "600 K": 23.3, "1000 K": 24.3}, "isochoric_specific_heat_at_298_K_J_per_g_K": 0.424, "mean_on_site_force_constant_N_per_m": {"K": 19, "As": 364, "O": 233, "I": 35}, "rms_displacement_along_one_axis_at_298_K_Å": null, "rms_displacement_along_one_axis_at_0_K_Å": null, "rms_displacement_by_axis_at_298_K_Å": null}, "ground_state": {"method": "r²SCAN+rVV10", "program": "dft", "energy_above_hull_meV_per_atom": 0, "magnetic_order": "none"}, "notes_on_the_results": {"notes": ["The optical frequencies at Γ are without the shift of the longitudinal modes, which takes none above the highest.", "The zone's boundary is listed only where a wave doubles the cell. The softest mode there has 56% of its kinetic energy on As, 26% on I and 18% on O, and moves the atoms mostly perpendicular to c.", "A mode at Γ or on the zone's boundary is too soft, beside the calculation's noise, to be sure of its frequency or that it's real, so the displacements are unsettled and may be far off, and the sums at 50 to 200 K are less sure than the rest."]}, "run_times": {"this_property": ["r²SCAN+rVV10 single point (12 atoms, 144 k-points): 11 s on 4 vCPUs (AMD EPYC).", "r²SCAN+rVV10 single point, 24 runs: from 11 s (12 atoms, 144 k-points) to 46 s (24 atoms, 72 k-points) on 16 vCPUs (AMD EPYC), summing to 9.2 min.", "r²SCAN DFPT permittivity and Born charges with their ground state (12 atoms, 75 k-points, further k-points of its own for the field's response): 17 s on 16 vCPUs (AMD EPYC).", "phonopy, phonon spectrum and thermal properties from given force constants (12 atoms): 3 s on 4 vCPUs (AMD EPYC).", "phonopy, phonon density of states from given force constants (12 atoms): 2 s on 4 vCPUs (AMD EPYC).", "phonopy, phonon dispersion from given force constants (12 atoms): 2 s on 4 vCPUs (AMD EPYC).", "Together these used 2.6 vCPU-hours."]}}